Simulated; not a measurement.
{"formula": "Fe(SCN)2", "space_group": "C2/m", "property": "magnetic ground state among collinear orders", "method": {"name": "r²SCAN+rVV10", "program": "dft", "known_error": "On insulators without a U in our tests, it told rightly whether a magnet has a net moment or is an antiferromagnet in 124 of 135, missed measured ordered moments by 0.4 μB on average, and gave an order to 9 of 22 that really have none. Its competing phases and elements may have used one too. Put on one zero, their energies agreed within 0.13 meV per atom in nine of ten, but about one magnetic run in fifty ended in another state."}, "notes": ["The moments are spins alone, and a site's is that within a sphere whose radius is about 0.4 of its atom's shortest bond.", "Without a U, the gap in r²SCAN+rVV10 of a compound with moments on an open d shell can be several times too narrow."], "caution": "Some of these results are doubtful; see the notes after them.", "values": {"magnetic_order": "antiferromagnetic", "kind_of_order_is_decided_in_this_method": true, "net_moment_μB_per_formula_unit": 0.0, "site_moments_μB": {"Fe": [3.22, -3.22]}, "list_of_orders": [{"order": "the ground state's order (spins opposed in all of the Fe–Fe pairs at 3.69 Å, half at 5.59 Å and all at 6.11 Å)", "energy_meV_per_magnetic_atom": -13.1}, {"order": "spins opposed in all of the Fe–Fe pairs at 3.69 Å, half at 5.59 Å and none at 6.11 Å", "energy_meV_per_magnetic_atom": -12.6}, {"order": "spins opposed in half of the Fe–Fe pairs at 3.69 Å, 1/4 at 5.59 Å and none at 6.11 Å", "energy_meV_per_magnetic_atom": -8.6}, {"order": "spins opposed in none of the Fe–Fe pairs at 3.69 Å, none at 5.59 Å and all at 6.11 Å", "energy_meV_per_magnetic_atom": -2.4}, {"order": "parallel spins", "energy_meV_per_magnetic_atom": 0}]}, "structure": {"cell": {"a": 10.538, "b": 3.7, "c": 6.096, "beta": 104.9}, "sites": [["Fe", "2a", 0, 0, 0], ["C", "4i", 0.2387, 0, 0.7837], ["N", "4i", 0.1373, 0, 0.8283], ["S", "4i", 0.3826, 0, 0.7266]], "relaxed_in": "r²SCAN+rVV10", "starting_structure": "a measured one from the Crystallography Open Database"}, "measured": ["The measured magnetic order is antiferromagnetic, at 10 K, by neutron diffraction, on a powder (Bassey et al., arXiv:2003.03448, 2020).", "A real order can be non-collinear, or repeat over a longer distance than any of the few arrangements that are calculated."], "ground_state": {"method": "r²SCAN+rVV10", "program": "dft", "energy_above_hull_meV_per_atom": 365}, "notes_on_the_results": {"notes": ["By their coarse meshes of k-points, the list's energies can be several meV off.", "Spins are opposed in all of the Fe–Fe pairs at 3.70 Å. The spins form alternating (1 1 −1) layers, 3.1 Å apart.", "This is the lowest state found from eight collinear starts. The list's distances and energies, per Fe, are from rougher runs with fewer k-points, on the structure relaxed from parallel spins. With the two compared states relaxed and with the full k-points, this state lies 14.7 meV per Fe below parallel spins. The list leaves out further states, from +4.4 up.", "In its magnetic order, a distortion shifts atoms by up to 0.01 Å, which is averaged out in the structure that is given."]}}